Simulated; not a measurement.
{"formula": "PdZn3", "space_group": "I4/mmm", "property": "electric field gradients and quadrupole couplings", "method": {"name": "r²SCAN", "program": "our DFT code", "known_error": "In our tests on 74 crystals, 83 quadrupole couplings of various elements lay typically 10% from the measured ones, and within 25% four times in five, though small ones can be far off."}, "notes": ["The gradients are for atoms at rest. Vzz is the tensor's principal value of largest size. A coupling is the size of eQVzz/h, for the isotope's tabulated quadrupole moment Q (Stone, IAEA, INDC(NDS)-0833, 2021). A site's number counts its element's sites in the structure's order.", "The gradient at Pd is what is left of large parts that cancel. In our repeats of gradients over 0.3 × 10²¹ V/m² that passed our other checks, our DFT code's and VASP's sizes differed by over a quarter at 3 of 36 sites of Pd and 12 of 55 of Pt."], "caution": "Some of these results are doubtful; see the notes after them.", "values": {"sites": {"Pd": {"Vzz_1e21_V_per_m2": -4.3, "asymmetry": 0.0, "isotope": "105Pd", "quadrupole_coupling_size_MHz": 68.7, "highest_NQR_line_MHz": 20.6}, "Zn1": {"Vzz_1e21_V_per_m2": 4.0, "asymmetry": 0.0, "Vzz_axis": "along c", "isotope": "67Zn", "quadrupole_coupling_size_MHz": 11.8, "highest_NQR_line_MHz": 3.54}, "Zn2": {"Vzz_1e21_V_per_m2": -2.37, "asymmetry": 0.0, "Vzz_axis": "along c", "isotope": "67Zn", "quadrupole_coupling_size_MHz": 7.0, "highest_NQR_line_MHz": 2.1}}}, "structure": {"cell": {"a": 3.711, "c": 8.059}, "sites": [["Pd", "2a", 0, 0, 0], ["Zn", "2b", 0, 0, 0.5], ["Zn", "4d", 0, 0.5, 0.25]], "relaxed_in": "r²SCAN", "starting_structure": "a calculated one from the Materials Project"}, "ground_state": {"method": "r²SCAN", "program": "our DFT code", "energy_above_hull_meV_per_atom": 0, "magnetic_order": "none"}, "notes_on_the_results": {"notes": ["At Pd, a coarser mesh of k-points may change the gradient by up to a quarter, or by 0.04 × 10²¹ V/m² where it is small.", "The remaining notes are on the crystal's structure and ground state.", "Learned potentials relaxed some other structures of this formula and put them higher, and DFT didn't calculate them, so one may still be lower."]}, "run_times": {"this_property": ["Our DFT code, r²SCAN single point with electric field gradients (4 atoms, 18,000 k-points): 16 s on 16 vCPUs (AMD EPYC).", "Our DFT code, r²SCAN single point with electric field gradients (4 atoms, 7,776 k-points): 26 s on 4 vCPUs (AMD EPYC).", "Together these used 6.0 vCPU-minutes."]}}